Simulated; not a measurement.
{"formula": "K2Na3H5", "space_group": "C2/m", "property": "relaxed structure and formation energy", "method": {"name": "r²SCAN", "program": "dft", "known_error": "On compounds other than oxides and halides in our tests, it missed measured formation enthalpies by 0.06 eV per atom and volumes by 1.6% on average. Its competing phases and elements may have used any of our builds. Put on one zero, their energies agreed within 0.13 meV per atom in nine of ten, but about one magnetic run in fifty ended in another state."}, "notes": ["A learned potential took the relaxation's first steps, and DFT finished it. No distortion of lower symmetry was looked for, except any that an order of spins or orbitals brings, so the crystal may be unstable against one.", "The hull is built from a list of measured and predicted phases of these elements, in the same method. Most of those were relaxed by a learned potential and then loosely by DFT, which in a few left the potential's cell as it was.", "The formation energy leaves out zero-point energy, which matters with so much hydrogen.", "A label such as Na1 counts that element's sites, in the structure's order.", "The formation energy is relative to bcc K, bcc Na and H₂ molecules.", "Our list of phases has no other structure of this formula, so none was compared.", "The gap in r²SCAN is typically 20 to 30% too narrow, by our tests."], "structure": {"cell": {"a": 12.6, "b": 3.673, "c": 9.089, "beta": 124.65}, "sites": [["K", "4i", 0.1756, 0, 0.7667], ["Na", "2a", 0, 0, 0], ["Na", "4i", 0.3883, 0, 0.6263], ["H", "2d", 0, 0.5, 0.5], ["H", "4i", 0.1885, 0, 0.3161], ["H", "4i", 0.4139, 0, 0.0872]], "relaxed_in": "r²SCAN", "before_relaxation": {"source": "a calculated one from the Alexandria database", "space_group": "C2/m", "cell": {"a": 12.584, "b": 3.668, "c": 9.07, "beta": 124.61}, "sites": [["K", "4i", 0.1761, 0, 0.7672], ["Na", "2a", 0, 0, 0], ["Na", "4i", 0.3883, 0, 0.6265], ["H", "2d", 0, 0.5, 0.5], ["H", "4i", 0.1885, 0, 0.3153], ["H", "4i", 0.4134, 0, 0.0865]]}}, "values": {"formation_energy_eV_per_atom": -0.271, "energy_above_hull_meV_per_atom": 19, "cohesive_energy_eV_per_atom": 1.93, "band_gap_eV": 3.74, "gap_is_direct": false, "least_direct_gap_eV": 3.92, "density_g_per_cm3": 1.46, "volume_Å3_per_atom": 17.3, "magnetic_order": "none", "dimensions_of_bonding": 3, "is_polar": false, "nearest_neighbours_Å": {"Na–H": 2.27, "K–H": 2.75}, "neighbours": {"K": "7 H at 2.75 to 2.89 Å", "Na1": "6 H at 2.48 Å [NaH₆ octahedron, angles 84 to 96°]", "Na2": "5 H (3 at 2.27, 1 at 2.37 and 1 at 2.49 Å) [NaH₅ trigonal bipyramid]", "H1": "2 Na at 2.27 Å (180° apart) and 4 K at 2.84 Å", "H2": "4 Na (2 at 2.27, 1 at 2.48 and 1 at 2.49 Å) and 2 K at 2.89 Å", "H3": "3 Na (1 at 2.37 and 2 at 2.48 Å) and 3 K (1 at 2.75 and 2 at 2.85 Å)"}, "shortest_distances_of_other_pairs_Å": {"Na–Na": 3.38, "K–Na": 3.56, "K–K": 3.67}, "lowest_mixture_of_other_formulas": [{"formula": "NaH", "space_group": "Fm-3m", "share_of_atoms": 0.6, "formation_energy_eV_per_atom": -0.288, "structure_is_from": "the Materials Project"}, {"formula": "KH", "space_group": "Fm-3m", "share_of_atoms": 0.4, "formation_energy_eV_per_atom": -0.292, "structure_is_from": "the Materials Project"}], "energy_above_that_mixture_meV_per_atom": 19}, "notes_on_the_results": {"notes": ["Through its 6 H, Na1 shares edges with 6 Na, and corners with 2 Na (Na–H–Na 176°). Through its 5 H, Na2 shares edges with 4 Na, and corners with 4 Na (Na–H–Na 108 to 180°). That count leaves out K.", "The relaxed crystal is itself among the listed phases, one from Alexandria.", "No moments survive from a start with parallel spins.", "The band gap is indirect, from a point near k = (0, 0.5, 0.5) to the zone-boundary point k = (0, 0, 0.5). The least direct gap lies at the zone-boundary point k = (0, 0, 0.5). Here k is in the reciprocal axes of the conventional cell."]}, "run_times": {"relaxation_and_ground_state": ["The learned potential PET-MAD, first guess at the structure, which DFT may not use (10 atoms): 9 s on 4 vCPUs (AMD EPYC).", "r²SCAN single point, 2 runs (10 atoms): 13 s (60 k-points, spin-polarised) and 15 s (240 k-points) on 4 vCPUs (Intel Xeon).", "r²SCAN relaxation (10 atoms, 60 k-points, 5 steps): 14 s on 4 vCPUs (Intel Xeon).", "r²SCAN single point with band energies, 2 runs (10 atoms, 60 k-points): 8 s (bands at 23 k-points) and 18 s (bands at 116 k-points) on 4 vCPUs (Intel Xeon).", "Together these used 5.1 vCPU-minutes."]}}